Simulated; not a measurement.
{"formula": "Ru0.75Co0.25", "space_group": "P6_3/mmc", "property": "random alloy", "of": {"alloy": "Ru1-xCox", "x": 0.25}, "method": {"name": "r²SCAN on a special quasirandom cell of 60 atoms, at 0 K and without the entropy of mixing", "program": "The DFT code, and icet 4.0 for the arrangement", "known_error": "In our tests on six alloys of two metals, the mixing energy missed the measured or fitted one by 17 meV per atom on average, and by 48 in Cu–Au; but only one of those (Fe–V) had Cr, Fe or Co, and in other tests the formation energies of several compounds of these metals were 100 to 200 meV per atom off."}, "notes": ["The cell's spins were started in the ferromagnetic order that was found for Co. No other start was tried, so a lower state may exist, and a real alloy's spins may be disordered. The mixing energy is taken from each end member's own lowest state, which for Ru has no moments.", "In our tests on metals, r²SCAN made strong magnets' moments 14% too large on average, and gave moments to many that have no magnetic order, which can also shift a mixing energy.", "Spin–orbit coupling is left out, though it is strong on Ru, and can change or remove the moments, and with them the order and any gap.", "The distances are means over each shared site's 12 nearest atoms.", "The formation energy is relative to hcp Ru and ferromagnetic fcc Co (lower in r²SCAN than its usual form).", "r²SCAN puts the magnetic metals Cr, Fe and Co too low in energy beside many of their compounds, so one that has been made can seem unstable, most of all where that element is among its competing phases. In our tests, the formation energies of CoSb, Co₂P, Zr₂Co, HfCo₂, FeGe, FeSi and Cr₃Si lay about 0.1 to 0.2 eV per atom above measured ones, but those of Pt's alloys with Cr or Fe (CrPt₃, FePt, FePt₃ and Fe₃Pt) lay about as far below."], "values": {"mixing_energy_meV_per_atom": 110.8, "interaction_parameter_eV_per_shared_site": 0.591, "formation_energy_eV_per_atom": 0.119, "net_spin_moment_μB_per_atom": 0.38, "mean_sizes_of_spin_moments_in_atomic_spheres_μB": {"Ru": 0.06, "Co": 1.7}, "density_g_per_cm3": 11.67, "volume_Å3_per_atom": 12.88, "volume_above_vegards_law_percent": 1.2, "mean_nearest_neighbour_distances_Å": {"Ru–Ru": 2.64, "Ru–Co": 2.63, "Co–Co": 2.58}}, "structure": {"cell": {"a": 2.659, "c": 4.206}, "sites": [[{"Ru": 0.75, "Co": 0.25}, "2c", "1/3", "2/3", 0.25]], "relaxed_in": "r²SCAN", "starting_structure": "one between the relaxed Ru and Co, both begun in the structure of Ru, which is a measured one from the Crystallography Open Database"}, "ground_state": {"method": "r²SCAN", "program": "dft", "energy_above_hull_meV_per_atom": 119}, "notes_on_the_results": {"notes": ["Among measured and predicted phases the hull is of Ru in its lowest form and Co in its lowest form, and lies 8 meV per atom below the end members in this structure, from which the mixing energy is taken.", "The mixing energy takes the end members on their usual meshes, and would be 111.6 meV per atom with them on the cell's own k-points. In our tests on small cells of metals, the k-points left errors of up to 4 meV per atom in the mixing energy.", "The structure is the supercell's average, in Ru's symmetry, and the atoms lie up to 0.09 Å from its sites. A learned potential took the relaxation's first steps, and DFT finished it.", "Another structure of this formula, one built by analogy with a form of Tc₃Co, in space group P6_3/mmc, lies 10 meV per atom above the crystal."]}, "run_times": {"this_property": ["r²SCAN single point, 19 runs: from 2 s (2 atoms, 486 k-points, spin-polarised) to 34 s (2 atoms, 4,500 k-points) on 4 vCPUs (AMD EPYC), summing to 3.7 min.", "r²SCAN single point, 4 runs (spin-polarised): from 7 s (4 atoms, 1,944 k-points, light settings) to 35 s (2 atoms, 4,500 k-points) on 16 vCPUs (AMD EPYC), summing to 67 s.", "r²SCAN single point (60 atoms, 150 k-points, spin-polarised): 55 min on 32 vCPUs (AMD EPYC).", "r²SCAN relaxation, 6 runs: from 18 s (2 atoms, 3,888 k-points, 4 steps) to 41 s (2 atoms, 5,200 k-points, spin-polarised, 6 steps) on 4 vCPUs, summing to 2.9 min.", "r²SCAN relaxation, 3 runs (spin-polarised): from 38 s (2 atoms, 12,393 k-points, 7 steps) to 96 min (60 atoms, 4×4×4 k-mesh, 6 steps) on 16 vCPUs (AMD EPYC), summing to 98 min.", "r²SCAN single point with band energies, 2 runs (2 atoms): 9 s (2,025 k-points, bands at 549 k-points) and 23 s (12,393 k-points, bands at 638 k-points, spin-polarised) on 4 vCPUs (AMD EPYC).", "The learned potential PET-OMat, first guess at the structure, which DFT may not use (2 atoms): 10 s on 4 vCPUs (Intel Xeon).", "The learned potential PET-OMat, relaxations of the shaken end members, with the choice of their supercell (60 atoms): 15 s on 4 vCPUs (Intel Xeon).", "icet and the learned potential PET-OMat, search for a special quasirandom structure, and its relaxation to start DFT from (60 atoms): 18 s on 4 vCPUs (Intel Xeon).", "Together these used 56 vCPU-hours.", "Its runs, timed or not, include those on its pure end members."]}}